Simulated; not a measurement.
{"material": "Pnma Ru₄Si₃(001) on Pm-3m NdCd(110)", "family": "joints between two conductors", "design": {"substrate": "NdCd", "film": "Ru4Si3", "fit": 1}, "method": "One abrupt interface between two stoichiometric slabs in vacuum, at 0 K, with the film strained to the substrate. Indices are on the axes of each space group's standard setting. Each crystal was relaxed beforehand in r²SCAN+rVV10 in VASP. The learned potential PET-MAD ranked its faces and endings, and with D3 chose the arrangement, and but for magnetic metals and some other magnets set the film's thinning and inner displacements and each slab's far face, which DFT holds as they are. r²SCAN+rVV10 in our DFT code (PAW, 480 eV, dipole correction) relaxed up to 6 Å on each side of the interface, and the same atoms of each slab alone, for up to three pairs of endings. The values are those of the pair with the highest work of separation less the cost of its two cuts, which is the potential's less what the bare slabs gain in DFT.", "check_against_measurements": {"summary": "The works were compared with published values for 30 pairs. The 6 pairs of solid elements, whose values rest on estimated surface energies, were 0.27 J/m² off (root mean square), but the 24 of a metal on a carbide, nitride or boride, mostly measured as liquid drops and then raised by 28% (the median by which the solid metals' calculated surface energies exceed their liquids' measured surface tensions), were 1.3 J/m² too high on average, and their differences hardly beat predicting none (1.15 against 1.26 J/m²). The work functions of 41 faces, nearly all of elements, were 0.31 eV off, and 0.11 eV too low on average. Works between other compounds, and the distance, are unchecked. About a fifth of the library was added after this comparison: most of its magnets, ordered alloys and semimetals, every crystal of over 24 atoms, and those with Pr, Nd or a noble gas.", "properties": {"work of separation": {"bar": "missed, with an error in a change of 1.18 J/m², against a bar of 0.45 and 1.44 for predicting no change", "least_change_taken_as_resolved": "1.45 J/m²"}, "contact potential": {"bar": "missed, with an error in a change of 0.41 eV, against a bar of 0.30 and 0.82 for predicting no change", "least_change_taken_as_resolved": "0.45 eV"}}}, "warnings": ["The 4f electrons of Nd are held in the core, as for a trivalent atom, by pslibrary's PAW files with an added f projector that was set by agreement with VASP.", "Only those faces of Ru₄Si₃ that have small cells were tried, so it may have one of lower energy.", "Nothing tests how far the two crystals would react in time, or whether this interface could be grown. Other faces, endings or oxygen contents can give very different values."], "substrate": {"formula": "NdCd", "space_group": "Pm-3m", "lattice_lengths_A": [3.823, 3.823, 3.823], "face": "(110)", "cells_in_the_ending": 1, "outer_planes_before_relaxing": "NdCd, NdCd at 2.7 Å", "on_the_relaxed_bare_face": "each element's outermost atom lies at a depth of 0.0 Å for Cd and 0.1 Å for Nd", "bare_work_function_eV": 3.6}, "film": {"formula": "Ru4Si3", "space_group": "Pnma", "lattice_lengths_A": [5.172, 4.007, 17.111], "face": "(001)", "cells_in_the_ending": 1, "outer_planes_before_relaxing": "RuSi, RuSi at 1.1 Å, RuSi at 2.4 Å", "on_the_relaxed_bare_face": "each element's outermost atom lies at a depth of 0.0 Å for Si and 0.1 Å for Ru", "note": "The lattice lengths are the unstrained crystal's, and the bare levels the strained film's.", "bare_work_function_eV": 4.72}, "fit": "1 cell of Ru₄Si₃(001) on 1 of NdCd(110), with [010] along [001], in 20.7 Å² and 38 atoms; the film is strained by +4.5% and −4.6% in the plane and +0.6% along its normal", "values": {"work_of_separation_J_per_m2": 3.39, "shortest_distance_across_A": 2.77, "contact_potential_eV": 1.12}, "standard_errors": {}, "definitions": {"work_of_separation_J_per_m2": "The energy to part the interface into two relaxed slabs, with the film still strained.", "shortest_distance_across_A": "The shortest distance between an atom of the substrate and one of the film.", "contact_potential_eV": "The film's work function less the substrate's, on the bare faces that join."}, "search": ["the learned potential PET-MAD, with D3's dispersion, relaxed 30 placings of 3 pairs of endings, and has a work of separation of 3.29 J/m² for this one", "NdCd ends, before relaxing and in one cell of its face, in NdCd, NdCd at 2.7 Å", "Ru₄Si₃ ends, before relaxing and in one cell of its face, in RuSi, RuSi at 1.1 Å, RuSi at 2.4 Å", "the potential has no spin, and was given La in place of Nd"], "other_endings": ["in the same DFT with Ru₄Si₃ ending in RuSi, Ru at 1.0 Å, Si at 1.5 Å, Ru at 2.3 Å, which ranks 0.21 J/m² behind: contact potential +0.90 eV and work of separation 3.18 J/m², with a bare work function of 4.50 eV for Ru₄Si₃ and Si–Cd nearest across (its joined cell's furthest atom, of Nd, moved 0.40 Å)", "in the same DFT with Ru₄Si₃ ending in RuSi, RuSi at 1.3 Å, RuSi at 2.4 Å, which ranks 0.37 J/m² behind: contact potential +1.00 eV and work of separation 3.21 J/m², with a bare work function of 4.60 eV for Ru₄Si₃ and Ru–Cd nearest across (its joined cell's furthest atom, of Nd, moved 0.42 Å)"], "bonding": "shortest distance across 2.77 Å (Si–Cd, the film's atom first); contacts within 1.17 times their covalent radii and 0.7 Å of both atoms' shortest: Si–Cd 4.8 per nm² at 2.77 Å, Ru–Cd 4.8 per nm² at 2.89 Å, Ru–Nd 14.5 per nm² at 3.03 Å, Si–Nd 9.7 per nm² at 3.11 Å", "structure": {"cell_A": [[3.823, 0.0, 0.0], [0.0, 5.406, 0.0], [0.0, 0.0, 43.2]], "symbols": "Nd Cd Nd Cd Nd Cd Nd Cd Nd Cd Si Ru Ru Si Ru Ru Si Ru Ru Si Si Ru Ru Si Si Ru Ru Si Ru Ru Si Ru Ru Si Si Ru Ru Si", "substrate_atoms": 10, "positions_from_the_learned_potential_A": [[3.82, 5.4, 6.87], [1.91, 2.7, 7.17], [3.82, 2.7, 9.87], [1.92, 0.0, 9.56], [0.0, 0.0, 12.58], [1.91, 2.7, 12.58], [3.82, 2.72, 15.26], [1.91, 0.02, 15.59], [0.0, 5.24, 18.59], [1.9, 2.56, 17.88], [0.0, 4.91, 36.33], [0.0, 2.44, 36.19], [1.92, 0.47, 35.42], [1.92, 2.85, 34.85], [0.01, 4.2, 34.05], [0.01, 1.5, 33.63], [1.92, 0.15, 32.98], [1.92, 3.18, 32.35], [0.0, 5.11, 31.44], [0.0, 2.24, 31.34], [1.92, 4.26, 30.16], [1.92, 1.37, 30.03], [0.01, 3.28, 29.1], [0.01, 0.38, 28.98], [1.92, 2.41, 27.8], [1.92, 4.95, 27.7], [0.01, 1.47, 26.79], [0.01, 4.47, 26.2], [1.92, 3.15, 25.49], [1.92, 0.45, 25.06], [0.01, 1.76, 24.31], [0.01, 4.16, 23.75], [1.92, 2.26, 22.87], [1.92, 5.12, 22.78], [0.01, 3.09, 21.5], [0.01, 0.61, 21.53], [1.92, 4.09, 20.5], [1.92, 1.6, 20.45]], "relaxed_positions_A": [[3.82, 5.4, 6.87], [1.91, 2.7, 7.17], [3.82, 2.7, 9.87], [1.92, 0.0, 9.56], [0.0, 0.0, 12.58], [1.91, 2.7, 12.58], [3.82, 2.78, 15.24], [1.91, 0.07, 15.54], [0.0, 5.33, 18.47], [1.91, 2.7, 17.85], [0.0, 4.83, 36.27], [0.0, 2.37, 36.13], [1.91, 0.39, 35.36], [1.92, 2.78, 34.8], [0.0, 4.12, 33.99], [0.0, 1.43, 33.57], [1.92, 0.07, 32.93], [1.91, 3.1, 32.3], [0.0, 5.03, 31.38], [0.0, 2.17, 31.28], [1.91, 4.19, 30.1], [1.91, 1.29, 29.98], [0.0, 3.21, 29.05], [0.0, 0.31, 28.92], [1.91, 2.33, 27.74], [1.92, 4.88, 27.64], [0.0, 1.4, 26.73], [0.01, 4.4, 26.15], [1.92, 3.08, 25.43], [1.92, 0.38, 24.97], [0.01, 1.72, 24.26], [0.01, 4.08, 23.67], [1.92, 2.18, 22.79], [1.92, 5.05, 22.68], [0.01, 3.01, 21.43], [0.01, 0.54, 21.43], [1.92, 4.02, 20.41], [1.92, 1.51, 20.35]], "largest_force_eV_per_A": 0.026}, "run_times": ["structure search with the learned potential PET-MAD and D3 (38 atoms): 160 s on 16 vCPUs (AMD EPYC).", "r²SCAN+rVV10 relaxation of a slab in our DFT code, 7 runs (10 to 38 atoms): 20 to 207 s each on 16 vCPUs (AMD EPYC).", "r²SCAN+rVV10 single point of a slab in our DFT code, 7 runs (10 to 38 atoms): 18 to 132 s each on 16 vCPUs (AMD EPYC, Intel Xeon)."]}